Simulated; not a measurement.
{"formula": "Cr2Ni9Cu", "space_group": "P4/mmm", "property": "plasma frequency and Fermi velocity", "method": {"name": "r²SCAN", "program": "The DFT code and BoltzTraP2 26.3.1", "known_error": "In our tests on 28 metals, its plasma frequencies missed the measured ones by 13% in the median and were mostly too high, most of all in the magnets Fe and FeSn, at 1.7 and 2.6 times the measured."}, "notes": ["BoltzTraP2 interpolated the bands from 1281 irreducible k-points. The sums over the Fermi surface are at 300 K, without spin–orbit coupling. The plasma frequency is Drude's, unscreened. All electrons are taken to have one mean free path λ, which isn't calculated. Correlations that make electrons heavier are left out.", "These are the figures of the magnetic order that is given, and can change much with that order.", "The remaining notes are on the crystal's structure and ground state.", "r²SCAN puts the magnetic metals Cr, Fe and Co too low in energy beside many of their compounds, so one that has been made can seem unstable, most of all where that element is among its competing phases.", "r²SCAN can give a metal moments that are too large, or that the real one lacks, and can choose the wrong order."], "caution": "The crystal's structure or ground state is in some doubt; see the notes after the results.", "values": {"plasma_frequency_eV": 3.01, "rms_fermi_velocity_1e5_m_per_s": 2.01, "resistivity_times_mean_free_path_1e-16_ohm_m2": 12.7, "lowest_plasma_frequency_eV": 2.13, "highest_plasma_frequency_eV": 3.36, "resistivity_times_mean_free_path_along_best_axis_1e-16_ohm_m2": 10.7, "resistivity_times_mean_free_path_along_worst_axis_1e-16_ohm_m2": 20.0, "spin_polarisation_of_current_percent": -5}, "structure": {"cell": {"a": 3.522, "c": 10.567}, "sites": [["Cr", "2g", 0, 0, 0.3313], ["Ni", "1c", 0.5, 0.5, 0], ["Ni", "2e", 0, 0.5, 0.5], ["Ni", "2h", 0.5, 0.5, 0.3322], ["Ni", "4i", 0, 0.5, 0.1649], ["Cu", "1a", 0, 0, 0]], "relaxed_in": "r²SCAN", "starting_structure": "a calculated one from the Alexandria database"}, "ground_state": {"method": "r²SCAN", "program": "dft", "energy_above_hull_meV_per_atom": 34, "magnetic_order": "ferrimagnetic"}, "notes_on_the_results": {"notes": ["The plasma frequency is 3.36 eV in the ab plane and 2.13 along c, with a root mean square of 3.01.", "The resistivity times λ is 10.7 × 10⁻¹⁶ Ω m² in the ab plane and 20.0 along c, with a harmonic mean of 12.7.", "The mean plasma frequency is 2.08 eV for the majority spin and 2.18 eV for the minority spin, which add in squares. In these sums the two spins have 0.26 and 0.68 states per eV and atom, with root-mean-square velocities of 2.63 and 1.71 × 10⁵ m/s. With one relaxation time, the current's spin polarisation is 5%, in favour of the minority spin.", "The remaining notes are on the crystal's structure and ground state.", "In its magnetic order, a distortion shifts atoms by up to 0.02 Å, which is averaged out in the structure that is given."]}, "run_times": {"this_property": ["r²SCAN single point with band energies, 22 runs (24 atoms, 400 k-points, spin-polarised): from 49 s (bands at 40 k-points) to 2.0 min (bands at 160 k-points) on 16 vCPUs (AMD EPYC), summing to 29 min.", "BoltzTraP2, band interpolation and Boltzmann transport, 5 runs (24 atoms): from 7 s (41 bands, 40 irreducible k-points) to 22 s (45 bands, 1,281 irreducible k-points) on 4 vCPUs (Intel Xeon), summing to 55 s.", "Together these used 7.9 vCPU-hours."]}}